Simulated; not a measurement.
{"step": "Ir(EtCp)(cod)* + O* → Ir(cyclo[C(CHCH3)CHCHCHCH])(cod)* + OH*", "abbreviations": {"EtCp": "ethylcyclopentadienyl, C7H9", "cod": "1,5-cyclooctadiene, C8H12"}, "face": "Ir(111)", "about": "Part of a network of reactions for the thermal atomic layer deposition of Ir on itself. The slab was cut from the crystal at rev-vdW-DF2's lattice (a = 3.859 Å), and is 11.1 Å thick, with its lowest 67% of atoms held. In rev-vdW-DF2's tests of this slab with Cl, CO and an adatom, a finer k-mesh than the energies' moved an energy of adsorption by up to 0.02 eV (1.0%), a wider cell (where the site was the same) by 0.05 eV (2.3%), and more held layers by 0.06 eV (2.9%), where the percentages are of those energies' mean size.", "method": "Plane-wave PAW DFT in our DFT code. rev-vdW-DF2 made the structures and vibrations, from starts that learned potentials proposed, and r²SCAN+rVV10, optB88-vdW and RPBE are single points on those structures. optB88-vdW is close kin to rev-vdW-DF2, so their agreement shows little, and RPBE has no dispersion, so it binds large fragments too weakly. A star marks what is adsorbed. Each fragment is alone in its cell on a clean face, where a film that grows is crowded and rough. Energies are electronic, with no zero-point energy unless they say so. The slab is Ir150, with its lowest 100 atoms held, in a cell of 1.61 nm² by 32.5 Å, with a dipole correction. Its k-mesh is 2×2 shifted for structures and 3×3 shifted for energies, which are extrapolated from a Gaussian smearing of 0.2 eV. Each energy had a search for lower electronic states. rev-vdW-DF2's also tested for a magnet, and the other methods have spin only where it found one. Wavenumbers are with the slab held still, so by the reduced mass the stretch of a bond to one of its atoms is too low, by up to about half where that atom is much the lighter. Reactants and products are each at their lowest found, and apart, from runs that aren't among those timed here. For a metal complex that any cycle doses, a whole silane, H2, O2, O3 and N2O, that is only among the forms in which it lands from the gas. Atoms count as bonded within 1.22 times the sum of their covalent radii plus 0.1 Å, and hollows of different stacking aren't told apart.", "search": "The learned potential PET-MAD began 18 scans and 40 guesses with the bonds half made, and refined the lowest, which it also tried at 24 other places. Another learned potential climbed from 32 copies of the lowest tops. DFT tried 4 of the lowest paths, and a lower one may exist. Moves between sites and conformers are taken to be faster than the step. One calculator jumped between all these structures, which is the likely cause of any warning on its trajectory's energy.", "known_errors": ["Against 15 barriers of small molecules on Ru, Rh, Ir and NiAl, derived from measurements (three are those of functionals that match molecular beams, one of them RPBE), the mean absolute error was 0.41 eV (46% of the mean size) in rev-vdW-DF2, 0.50 (55%) in r²SCAN+rVV10, 0.35 (39%) in optB88-vdW and 0.16 (18%) in RPBE. On average rev-vdW-DF2 put the 7 from the gas 0.56 eV (77%) too low, the 5 splittings on the surface 0.29 eV (31%) too low and the 3 recombinations 0.28 eV (22%) too high. In rev-vdW-DF2, 29 differences between them of over 0.2 eV (0.87 on average) were 58% off, and 86% had the right sign. So rev-vdW-DF2 missed our pass mark (0.2 eV and 25%, with differences under 50% off and 85% right in sign). RPBE met it. Trends between faces are barely tested. No measured case had a halogen, a precursor or a large ligand, or was on Mo or a silicide.", "In all 26 whole reactions that were checked against tabulated enthalpies (of metal halides, carbonyls and RuO₄), all four methods put the way from the gaseous precursor to the film too far uphill, by a mean 1.6 to 1.9 eV a molecule (47% to 57% of the mean size). Their spread doesn't show this error, and how it's shared among the steps is unknown.", "A random 162 steps were searched again on PET-MAD alone, about three times as hard and from another seed. In rev-vdW-DF2 its top was over 0.1 eV lower (about 14% of a typical barrier) in 24, and that much higher in 11. Only 10 of the lower ones were converged saddles that lead to the products, and those were at most 0.5 eV lower.", "As a test of the program alone, VASP made r²SCAN+rVV10 single points on the same structures for 1099 steps of smaller fragments without spin. Its barriers differed from our DFT code's by a mean 0.004 eV (0.6% of their mean size), and by at most 0.03."], "outcome": "The top is a saddle that was converged on DFT's forces, with a negative curvature along its mode. DFT relaxations from its two sides gave the structures before and after it. Those could stop at 0.05 eV/Å, so either may be a shelf and no true minimum.", "top_above_the_reactants_eV": {"r²SCAN+rVV10": 1.37, "optB88-vdW": 1.3, "RPBE": 1.35}, "reaction_energy_eV": {"rev-vdW-DF2": -2.66, "r²SCAN+rVV10": -3.06, "optB88-vdW": -2.45, "RPBE": -1.01, "range": "2.05 eV, 89% of their mean size (0.61 eV without RPBE)", "signs": "agree"}, "rates": {"about": "By transition-state theory, at kT/h over the highest in free energy of the top and the two sides, with no tunnelling, diffusion or count of equivalent paths. Where two fragments meet, a constant is per site, and is to be multiplied by both coverages. The adsorbate's atoms vibrate harmonically on a rigid slab, with imaginary modes and those under 50 cm⁻¹ raised to that, which understates the entropy of what is loosely bound.", "°C": [200, 300, 400], "forward": {"rev-vdW-DF2_zero_point_change_to_the_top_eV": -0.18, "rev-vdW-DF2_prefactor_over_the_top_at_300_°C_per_s": "1.9e+13", "log10_rate_constant_per_s": {"rev-vdW-DF2": [1.5, 3.6, 5.1], "r²SCAN+rVV10": [0.5, 2.8, 4.5], "optB88-vdW": [1.3, 3.4, 5.0], "RPBE": [0.7, 3.0, 4.6], "range": [1.0, 0.8, 0.6], "range_without_RPBE": [1.0, 0.8, 0.6]}}, "backward": {"rev-vdW-DF2_zero_point_change_to_the_top_eV": -0.15, "rev-vdW-DF2_prefactor_over_the_top_at_300_°C_per_s": "9.2e+14", "log10_rate_constant_per_s": {"rev-vdW-DF2": [-25.6, -18.4, -13.4], "r²SCAN+rVV10": [-30.7, -22.7, -17.0], "optB88-vdW": [-23.5, -16.7, -11.9], "RPBE": [-8.8, -4.5, -1.5], "range": [21.9, 18.2, 15.5], "range_without_RPBE": [7.2, 6.0, 5.1]}}}, "in_rev-vdW-DF2": {"apart": {"Ir(EtCp)(cod)*": "C to 1 Ir", "O*": "O to 3 Ir", "Ir(cyclo[C(CHCH3)CHCHCHCH])(cod)*": "Ir to 3 Ir; C to 1 Ir (×5)", "OH*": "O to 2 Ir"}, "along_the_path": {"before": {"eV_against_the_top_on_the_structures_mesh": -1.27, "parting_C6–H7_Å": 1.11, "forming_H7–O38_Å": 2.6, "bonded": "C to 1 Ir; O to 3 Ir"}, "top": {"eV_against_the_top_on_the_structures_mesh": 0.0, "parting_C6–H7_Å": 1.51, "forming_H7–O38_Å": 1.12, "bonded": "C to 1 Ir; O to 2 Ir"}, "after": {"eV_against_the_top_on_the_structures_mesh": -0.21, "parting_C6–H7_Å": 2.39, "forming_H7–O38_Å": 0.98, "bonded": "C to 1 Ir; O to 2 Ir"}}, "at_the_top": {"bonds_to_the_slab_Å": {"C12–Ir(s)": [2.32], "O38–Ir(s)": [2.11, 2.11]}, "own_bonds_Å": {"C2–C6": 1.5, "Ir1–C9": 2.28, "C6–C9": 1.42, "Ir1–C10": 2.21, "C9–C10": 1.45, "Ir1–C12": 2.46, "C10–C12": 1.47, "Ir1–C14": 2.31, "C12–C14": 1.46, "Ir1–C16": 2.23, "C9–C16": 1.47, "C14–C16": 1.42, "Ir1–C18": 2.13, "Ir1–C20": 2.13, "C18–C20": 1.43, "C20–C22": 1.52, "C22–C25": 1.54, "Ir1–C28": 2.14, "C25–C28": 1.51, "Ir1–C30": 2.16, "C28–C30": 1.43, "C30–C32": 1.52, "C18–C35": 1.51, "C32–C35": 1.54}, "bader_charge_e": -0.2, "bader_charges_e": {"Ir1": 0.51, "C2": 0.03, "C6": -0.09, "C9": -0.06, "C10": -0.14, "C12": -0.1, "C14": -0.08, "C16": -0.11, "C18": -0.08, "C20": -0.08, "C22": 0.05, "C25": 0.06, "C28": -0.08, "C30": -0.08, "C32": 0.05, "C35": 0.06, "O38": -0.9}, "work_function_eV": {"clean": 5.75, "with_it": 4.13}, "d_band_centre_of_the_bonded_atoms_when_clean_eV": -2.13, "largest_move_of_a_slab_atom_Å": 0.1, "wavenumbers_cm-1": "744i 21 25 38 45 53 58 70 93 122 146 155 161 174 208 227 245 251 270 285 303 315 356 386 392 411 442 460 478 501 503 513 574 607 656 677 687 745 772 793 814 821 824 832 850 860 869 878 883 885 906 957 961 976 980 986 989 990 1010 1037 1053 1059 1071 1077 1108 1141 1157 1163 1167 1196 1198 1212 1219 1234 1265 1281 1285 1304 1312 1316 1338 1346 1348 1353 1377 1410 1422 1423 1427 1435 1439 1443 1467 1498 2891 2901 2904 2944 2952 2959 2959 2964 2987 2993 3004 3006 3008 3016 3020 3024 3029 3101 3107 3122", "structure_Å": "Ir1 0.00 0.00 4.79; C2 2.91 -2.61 3.82; H3 3.41 -2.10 2.98; H4 3.15 -2.04 4.74; H5 3.35 -3.61 3.92; C6 1.42 -2.68 3.60; H7 1.35 -3.59 2.40; H8 0.86 -3.41 4.21; C9 0.68 -1.53 3.23; C10 1.18 -0.19 2.92; H11 2.23 0.08 2.85; C12 0.07 0.63 2.41; H13 0.10 1.72 2.50; C14 -1.13 -0.11 2.78; H15 -2.15 0.28 2.70; C16 -0.78 -1.40 3.24; H17 -1.47 -2.21 3.45; C18 -1.67 0.47 6.03; H19 -2.61 0.22 5.51; C20 -0.94 -0.61 6.60; H21 -1.37 -1.61 6.45; C22 -0.05 -0.47 7.83; H23 -0.11 -1.39 8.42; H24 -0.44 0.33 8.48; C25 1.42 -0.20 7.45; H26 1.94 0.34 8.26; H27 1.94 -1.16 7.33; C28 1.56 0.56 6.14; H29 2.53 0.44 5.65; C30 0.80 1.72 5.81; H31 1.23 2.38 5.04; C32 -0.18 2.39 6.76; H33 -0.13 3.48 6.62; H34 0.13 2.21 7.80; C35 -1.62 1.90 6.52; H36 -2.09 2.54 5.76; H37 -2.23 2.02 7.44; O38 1.37 -4.37 1.60; Ir(s) 0.00 0.74 0.10; Ir(s) 0.00 -3.97 0.05; Ir(s) 2.74 -3.97 0.05"}}, "notes": ["Ir(EtCp)(cod)* is taken as it lands from the gas, with no full bond from its Ir to the slab. A form with one may be much lower, and may be the one in which it lands on another face.", "Whatever has over nine atoms other than H is in a wider cell than the rest. Each energy is taken against its own cell's clean slab."], "doubts": ["Some of these results are doubtful; see the notes after them."], "notes_on_the_results": {"doubts": ["Ir(cyclo[C(CHCH3)CHCHCHCH])(cod)* has a ring that lies on the slab, and holds its Ir by only one carbon, so it's well on the way to splitting."]}, "run_times": ["a search for a fragment's poses with the learned potential PET-MAD (187 atoms): 888 s on 16 vCPUs (AMD EPYC).", "a search for a step's saddles with the learned potential PET-MAD (188 atoms): 1,690 s on 16 vCPUs (AMD EPYC).", "rev-vdW-DF2 search for a saddle and its ends in our DFT code, with the learned potential PET-MAD choosing the steps, 2 runs (188 atoms): 1,623 to 8,007 s each on 16 vCPUs (AMD EPYC).", "rev-vdW-DF2 relaxation of a slab in our DFT code (150 atoms): 177 s on 16 vCPUs (AMD EPYC).", "a run of our DFT code that needed more memory, 2 runs (150 to 188 atoms): 257 to 1,100 s each on 16 vCPUs (AMD EPYC, Intel Xeon).", "rev-vdW-DF2 single point on a slab in our DFT code, with a search for lower electronic states, 2 runs (150 to 188 atoms): 858 to 979 s each on 32 vCPUs (AMD EPYC).", "r²SCAN+rVV10 single point on a slab in our DFT code, with a search for lower electronic states, 2 runs (150 to 188 atoms): 796 to 1,264 s each on 16 vCPUs (AMD EPYC).", "optB88-vdW single point on a slab in our DFT code, with a search for lower electronic states, 2 runs (150 to 188 atoms): 234 to 508 s each on 16 vCPUs (AMD EPYC).", "RPBE single point on a slab in our DFT code, with a search for lower electronic states, 2 runs (150 to 188 atoms): 158 to 276 s each on 16 vCPUs (AMD EPYC).", "rev-vdW-DF2 single point on a slab in our DFT code, with a search for lower electronic states (150 atoms): 92 s on 16 vCPUs (AMD EPYC).", "searches for saddles and their ends with a learned potential, and not DFT (188 atoms): 21 s on one shared H100.", "rev-vdW-DF2 force constants of an adsorbate by finite differences in our DFT code, 7 runs (188 atoms): 2,421 to 3,689 s each on 16 vCPUs (AMD EPYC, Intel Xeon)."]}